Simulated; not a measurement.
{"material": "amorphous SiO₂/largely crystalline HfO₂ with an oxide layer of 75% W and 25% Pb", "family": "dipole layers between amorphous silica and largely crystalline hafnia", "design": {"dopant": "Pb", "codopant": "W", "share": 75}, "added_cations_1e14_per_cm2": {"Pb": 1.81, "W": 5.44}, "method": "Learned potentials made this structure. NEP89 quenched the two films, and PET-MAD relaxed them, and then, with every mass set to 25 u, melted the middle of the stack at 5000 K, held it at 3200 K for 4.5 ps, cooled it to 1400 K in 9 ps and then to 100 K, and relaxed it. r²SCAN at 500 eV (PAW, Γ point, dipole correction) then relaxed it for up to 12 steps, towards 0.12 eV/Å. Atoms tagged 0 stayed where the potentials put them, and those tagged 2 moved as one body. The undoped stacks' and crystalline oxides' values were calculated beforehand in the DFT code, with the same PAW files. A threshold shift is the vacuum step of a blank, which is the same stack with a layer of HfO₂, less this stack's.", "check_against_measurements": "This method missed its check: for six elements, differences between mean shifts were 0.32 V off, where 0.25 was allowed and predicting no change gives 0.44. That supports a large change's direction, and not its size. The other quantities are unchecked. No measured shift was compared for Pb. No measured shift was compared for W.", "limits": "There is no silicon channel, gate metal or fixed charge, and the layer was put at the interface by hand. The potentials have no explicit long-range electrostatics. PET-MAD's energies favour large dipoles more than r²SCAN's do, so it probably exaggerates differences between layers. The slab's free faces can set its gap. The melt's height is fixed by an assumed volume for each oxide, which the added thickness mostly repeats.", "note": "This is one small glass. Its step scatters from glass to glass by 0.6 to 1.2 V, depending on the layer, so only the mean of many is a prediction. A state's shares are as the DFT code divides it among the atoms, and another division would give other shares.", "zero_of_the_shifts": "The blank only adds HfO₂ to HfO₂, which should shift nothing, yet its vacuum step lies 0.26 ± 0.05 V from that of the stack with no layer, for an unknown cause. So the zero of these shifts is unsure by about that much, and those from the blank were mostly more negative than the measured ones.", "threshold_shift_of_all_cells_V": {"mean": -0.523, "standard_error": 0.065, "cells": 128, "mean_from_the_stack_with_no_layer": -0.258}, "r2SCAN": {"vacuum_step_hafnia_less_silica_eV": -1.018, "slab_gap_eV": 3.159, "highest_filled_state_shares": {"O": 0.95, "Si": 0.0, "Hf": 0.04, "W": 0.01, "Pb": 0.0}, "lowest_empty_state_shares": {"O": 0.33, "Si": 0.01, "Hf": 0.01, "W": 0.04, "Pb": 0.6}, "threshold_shift_V": -0.926, "largest_force_left_eV_per_angstrom": 0.07, "dopants": {"Pb": {"effective_coordination_number": 2.94, "oxygen_bond_angstrom": 2.292, "share_of_its_oxygens_on_Si": 0.33, "share_of_its_oxygens_on_Hf": 0.33}, "W": {"effective_coordination_number": 4.33, "oxygen_bond_angstrom": 1.825, "share_of_its_oxygens_on_Si": 0.11, "share_of_its_oxygens_on_Hf": 0.56}}, "Si_O_Si_bridges": 45, "oxygens_on_one_Si": 6, "O_O_bonds": 0}, "structure_from_the_learned_potentials": {"cell_angstrom": [10.5, 10.5, 31.0], "elements": "O O O O O Si Si O Si Si Si Si O O O O O O Si O O O Si O Si Si O Si Si O O O O O O Si O O O O Si O O O O Si Si Si O O O Si Si Si O O O O O O O Si O O O Si O O Si Si O O Hf Hf O Hf Hf O Hf O O O O O Hf O O O O Hf O O Hf Hf Hf Hf Hf O Hf O O Hf Hf O O O O O O O O Hf O O Hf O Hf O O O O O Hf O O Hf O O O O O Hf O O O O Hf O Hf O O O Hf O O W O O O O O O W O O W O O O O O O W W Pb O O W O O Pb O", "tags": "1110001010101101001111000100110001011100111010110101001111011100011100002121211222111211111221211111222121112222222222212111111221222111211212221111111111111111111111111111", "positions_angstrom": [[7.395, 0.617, 10.124], [1.238, 7.907, 9.905], [2.103, 7.074, 18.506], [3.056, 2.138, 5.535], [9.836, 2.84, 7.828], [6.588, 8.017, 8.785], [9.398, 7.065, 12.412], [6.633, 6.939, 7.581], [2.776, 8.24, 9.562], [5.746, 5.693, 7.093], [5.929, 3.547, 11.532], [9.728, 3.36, 6.274], [9.443, 9.597, 10.572], [4.646, 3.187, 12.436], [7.892, 8.933, 8.63], [2.785, 1.461, 11.442], [4.562, 0.267, 6.703], [6.863, 2.815, 7.768], [6.448, 6.676, 11.734], [0.613, 2.92, 12.271], [8.232, 0.308, 12.574], [6.528, 7.405, 10.288], [1.737, 2.535, 6.369], [1.404, 1.349, 7.445], [3.181, 6.99, 6.948], [0.624, 6.424, 10.153], [0.522, 5.616, 8.777], [4.098, 9.515, 7.569], [9.607, 9.992, 12.114], [0.821, 3.124, 15.644], [2.936, 9.624, 8.721], [5.341, 8.984, 8.458], [10.031, 4.957, 6.399], [0.46, 0.348, 12.276], [1.696, 6.51, 6.547], [1.14, 1.642, 11.478], [3.613, 8.286, 10.924], [3.711, 9.353, 13.324], [3.284, 7.019, 8.583], [5.412, 4.876, 8.454], [4.108, 1.641, 12.38], [0.593, 1.636, 9.938], [6.26, 5.092, 11.493], [1.871, 3.975, 7.137], [2.081, 4.674, 13.82], [6.883, 3.196, 6.173], [1.553, 5.847, 12.851], [1.919, 4.33, 15.41], [3.531, 8.483, 6.446], [8.6, 8.293, 17.064], [0.426, 2.668, 5.413], [3.774, 7.982, 12.501], [5.512, 3.273, 8.568], [0.095, 1.511, 8.401], [9.684, 6.706, 10.85], [7.816, 6.814, 12.612], [2.54, 7.102, 13.074], [1.532, 5.599, 11.238], [6.562, 4.777, 6.044], [5.462, 0.738, 11.984], [3.629, 1.348, 13.883], [8.52, 10.174, 9.394], [9.449, 0.382, 8.303], [4.343, 6.039, 6.368], [8.344, 2.953, 5.566], [7.051, 1.029, 11.667], [5.522, 2.903, 10.102], [5.222, 7.246, 12.62], [0.892, 5.282, 7.239], [4.426, 1.811, 6.326], [4.299, 2.592, 7.749], [5.72, 2.302, 5.478], [7.391, 1.774, 25.157], [0.31, 2.697, 21.37], [2.138, 0.63, 25.576], [0.362, 7.951, 21.549], [3.89, 1.781, 25.156], [5.642, 1.595, 21.821], [8.998, 0.209, 20.112], [2.135, 5.884, 25.584], [0.387, 3.034, 23.578], [9.138, 8.324, 25.526], [5.644, 9.343, 21.972], [1.657, 10.428, 15.248], [3.993, 2.859, 21.455], [5.642, 0.63, 25.58], [5.65, 0.051, 18.302], [7.216, 1.468, 19.933], [1.762, 9.547, 21.858], [7.28, 2.899, 21.496], [9.063, 1.647, 21.576], [0.385, 5.559, 23.77], [3.885, 7.034, 25.154], [2.259, 0.266, 20.368], [9.138, 9.692, 24.047], [7.57, 2.566, 18.181], [7.424, 8.005, 21.473], [5.664, 4.1, 21.955], [9.151, 5.393, 20.275], [5.708, 6.934, 21.944], [9.135, 5.882, 25.587], [0.387, 1.777, 25.157], [5.639, 9.695, 24.051], [7.35, 9.418, 20.056], [5.637, 5.886, 25.583], [8.726, 0.764, 18.099], [2.185, 9.965, 18.367], [9.065, 6.858, 21.746], [7.39, 0.309, 23.759], [5.637, 3.072, 25.531], [9.139, 3.069, 25.539], [2.137, 9.698, 24.048], [2.134, 8.325, 25.52], [0.387, 8.285, 23.567], [7.388, 7.031, 25.156], [0.387, 0.312, 23.761], [9.137, 4.441, 24.064], [7.397, 3.032, 23.578], [5.634, 8.326, 25.526], [9.719, 8.585, 12.909], [3.888, 8.286, 23.568], [2.162, 4.317, 18.344], [2.421, 5.495, 20.101], [4.695, 5.626, 17.641], [2.151, 1.806, 21.701], [0.146, 4.357, 17.572], [10.449, 6.109, 13.253], [7.392, 8.281, 23.57], [3.887, 5.558, 23.771], [3.937, 1.322, 19.995], [3.891, 0.312, 23.764], [5.638, 4.446, 24.062], [2.14, 3.072, 25.531], [7.538, 6.71, 19.682], [9.115, 4.153, 21.929], [10.491, 3.815, 19.674], [0.386, 7.033, 25.153], [6.08, 7.987, 17.606], [5.61, 0.154, 20.37], [9.136, 0.625, 25.577], [9.215, 9.386, 21.848], [7.39, 5.558, 23.77], [2.135, 4.445, 24.06], [3.89, 3.034, 23.574], [8.987, 3.35, 17.094], [7.735, 6.938, 17.774], [5.644, 3.0, 17.612], [4.085, 3.981, 19.723], [3.345, 3.867, 16.068], [3.914, 9.225, 20.323], [6.805, 10.005, 15.784], [9.461, 5.914, 18.203], [3.326, 10.323, 14.927], [4.27, 0.606, 16.283], [4.085, 8.748, 15.822], [4.158, 7.784, 21.486], [4.123, 6.612, 20.111], [7.228, 2.64, 11.966], [7.703, 3.906, 19.684], [0.528, 8.546, 16.582], [1.124, 5.5, 16.194], [7.327, 5.756, 16.611], [1.165, 8.517, 18.19], [4.128, 4.051, 17.797], [9.258, 10.266, 16.122], [2.237, 4.291, 21.745], [0.425, 1.042, 20.0], [5.49, 9.555, 16.832], [10.453, 8.837, 19.575], [0.534, 6.235, 20.426], [9.79, 3.269, 13.939], [2.421, 7.105, 21.764]]}, "structure_after_r2SCAN": {"cell_angstrom": [10.5, 10.5, 31.0], "elements": "O O O O O Si Si O Si Si Si Si O O O O O O Si O O O Si O Si Si O Si Si O O O O O O Si O O O O Si O O O O Si Si Si O O O Si Si Si O O O O O O O Si O O O Si O O Si Si O O Hf Hf O Hf Hf O Hf O O O O O Hf O O O O Hf O O Hf Hf Hf Hf Hf O Hf O O Hf Hf O O O O O O O O Hf O O Hf O Hf O O O O O Hf O O Hf O O O O O Hf O O O O Hf O Hf O O O Hf O O W O O O O O O W O O W O O O O O O W W Pb O O W O O Pb O", "tags": "1110001010101101001111000100110001011100111010110101001111011100011100002121211222111211111221211111222121112222222222212111111221222111211212221111111111111111111111111111", "positions_angstrom": [[7.4, 0.595, 10.126], [1.25, 7.884, 9.926], [2.317, 6.807, 18.46], [3.056, 2.138, 5.535], [9.836, 2.84, 7.828], [6.588, 8.017, 8.785], [9.407, 7.01, 12.421], [6.633, 6.939, 7.581], [2.78, 8.239, 9.572], [5.746, 5.693, 7.093], [5.927, 3.502, 11.532], [9.728, 3.36, 6.274], [9.457, 9.576, 10.562], [4.646, 3.133, 12.437], [7.892, 8.933, 8.63], [2.78, 1.416, 11.442], [4.562, 0.267, 6.703], [6.863, 2.815, 7.768], [6.456, 6.626, 11.718], [0.624, 2.886, 12.284], [8.222, 0.246, 12.57], [6.533, 7.381, 10.28], [1.737, 2.535, 6.369], [1.404, 1.349, 7.445], [3.181, 6.99, 6.948], [0.633, 6.399, 10.167], [0.522, 5.616, 8.777], [4.098, 9.515, 7.569], [9.605, 9.946, 12.109], [0.967, 2.931, 15.568], [2.936, 9.624, 8.721], [5.341, 8.984, 8.458], [10.031, 4.957, 6.399], [0.445, 0.323, 12.285], [1.696, 6.51, 6.547], [1.139, 1.613, 11.481], [3.614, 8.294, 10.936], [3.761, 9.253, 13.386], [3.284, 7.019, 8.583], [5.412, 4.876, 8.454], [4.101, 1.589, 12.384], [0.586, 1.624, 9.94], [6.281, 5.042, 11.473], [1.871, 3.975, 7.137], [2.135, 4.606, 13.789], [6.883, 3.196, 6.173], [1.553, 5.777, 12.851], [2.044, 4.163, 15.356], [3.531, 8.483, 6.446], [8.719, 7.826, 16.78], [0.426, 2.668, 5.413], [3.776, 7.919, 12.503], [5.512, 3.273, 8.568], [0.095, 1.511, 8.401], [9.69, 6.672, 10.854], [7.817, 6.782, 12.603], [2.53, 7.048, 13.048], [1.528, 5.541, 11.231], [6.562, 4.777, 6.044], [5.46, 0.69, 11.989], [3.612, 1.272, 13.88], [8.529, 10.164, 9.396], [9.449, 0.382, 8.303], [4.343, 6.039, 6.368], [8.344, 2.953, 5.566], [7.046, 0.984, 11.67], [5.516, 2.878, 10.094], [5.212, 7.161, 12.593], [0.892, 5.282, 7.239], [4.426, 1.811, 6.326], [4.299, 2.592, 7.749], [5.72, 2.302, 5.478], [7.587, 1.47, 25.093], [0.49, 2.39, 21.316], [2.334, 0.326, 25.512], [0.562, 7.63, 21.494], [4.086, 1.476, 25.093], [5.837, 1.292, 21.759], [9.184, -0.084, 20.055], [2.331, 5.58, 25.52], [0.584, 2.729, 23.514], [9.334, 8.019, 25.462], [5.832, 9.031, 21.9], [1.782, 10.394, 15.435], [4.18, 2.575, 21.387], [5.839, 0.326, 25.516], [5.798, -0.255, 18.242], [7.397, 1.174, 19.861], [1.956, 9.231, 21.791], [7.466, 2.598, 21.433], [9.237, 1.344, 21.522], [0.582, 5.255, 23.706], [4.082, 6.73, 25.09], [2.448, -0.02, 20.328], [9.335, 9.387, 23.984], [7.72, 2.264, 18.116], [7.622, 7.703, 21.41], [5.856, 3.801, 21.883], [9.332, 5.096, 20.218], [5.899, 6.635, 21.917], [9.332, 5.578, 25.523], [0.584, 1.472, 25.093], [5.836, 9.391, 23.988], [7.541, 9.131, 20.008], [5.834, 5.582, 25.52], [8.896, 0.418, 18.032], [2.375, 9.704, 18.322], [9.26, 6.553, 21.692], [7.587, 0.004, 23.695], [5.834, 2.768, 25.468], [9.335, 2.764, 25.476], [2.333, 9.393, 23.984], [2.331, 8.021, 25.456], [0.583, 7.981, 23.503], [7.585, 6.727, 25.092], [0.583, 0.008, 23.698], [9.334, 4.137, 24.001], [7.594, 2.727, 23.514], [5.83, 8.022, 25.462], [9.726, 8.539, 12.9], [4.085, 7.982, 23.504], [2.323, 3.998, 18.296], [2.636, 5.224, 20.046], [4.8, 5.373, 17.578], [2.338, 1.504, 21.661], [0.305, 4.016, 17.527], [10.459, 6.06, 13.26], [7.589, 7.976, 23.506], [4.083, 5.254, 23.707], [4.121, 1.045, 19.943], [4.088, 0.008, 23.7], [5.834, 4.142, 23.998], [2.336, 2.767, 25.468], [7.73, 6.437, 19.616], [9.314, 3.853, 21.862], [10.646, 3.49, 19.606], [0.582, 6.729, 25.09], [6.255, 7.68, 17.548], [5.793, -0.139, 20.307], [9.333, 0.321, 25.514], [9.422, 9.078, 21.774], [7.586, 5.254, 23.706], [2.331, 4.14, 23.997], [4.086, 2.73, 23.511], [9.151, 2.996, 17.007], [7.9, 6.562, 17.686], [5.809, 2.758, 17.539], [4.253, 3.711, 19.643], [3.476, 3.662, 15.979], [4.1, 8.938, 20.27], [6.909, 9.636, 15.695], [9.593, 5.567, 18.122], [3.425, 10.258, 14.978], [4.499, 0.469, 16.223], [4.11, 8.592, 15.877], [4.362, 7.49, 21.432], [4.35, 6.346, 20.042], [7.224, 2.592, 11.964], [7.89, 3.605, 19.61], [0.666, 8.295, 16.546], [1.254, 5.273, 16.221], [7.377, 5.324, 16.632], [1.37, 8.245, 18.132], [4.274, 3.784, 17.713], [9.403, 9.921, 16.055], [2.437, 3.995, 21.673], [0.609, 0.74, 19.96], [5.625, 9.22, 16.795], [10.64, 8.514, 19.497], [0.72, 5.925, 20.342], [9.828, 2.995, 14.02], [2.628, 6.776, 21.703]]}, "run_times": ["melt and quench of 2 cells with the learned potential PET-MAD, 64 runs (172 atoms): 2,232 to 5,396 s each on 4 vCPUs (AMD EPYC, Intel Xeon).", "r²SCAN relaxation, 128 runs (172 atoms): 120 to 1,000 s each on 16 vCPUs (AMD EPYC, Intel Xeon).", "HSE06 single point, 4 runs (172 atoms): 479 to 562 s each on 16 vCPUs (AMD EPYC)."]}